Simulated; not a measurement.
{"formula": "LaAu11Ga", "space_group": "C2/m", "property": "plasma frequency and Fermi velocity", "method": {"name": "r²SCAN", "program": "The DFT code and BoltzTraP2 26.3.1", "known_error": "In our tests on 28 metals, its plasma frequencies missed the measured ones by 13% in the median and were mostly too high, most of all in the magnets Fe and FeSn, at 1.7 and 2.6 times the measured."}, "notes": ["BoltzTraP2 interpolated the bands from 4993 irreducible k-points. The sums over the Fermi surface are at 300 K, without spin–orbit coupling. The plasma frequency is Drude's, unscreened. All electrons are taken to have one mean free path λ, which isn't calculated. Correlations that make electrons heavier are left out."], "structure": {"cell": {"a": 5.498, "b": 13.278, "c": 7.112, "beta": 106.89}, "sites": [["La", "2a", 0, 0, 0], ["Au", "2c", 0, 0, 0.5], ["Au", "4e", 0.25, 0.25, 0], ["Au", "8j", 0.0708, 0.3947, 0.2197], ["Au", "8j", 0.1359, 0.1776, 0.348], ["Ga", "2d", 0, 0.5, 0.5]], "relaxed_in": "r²SCAN", "starting_structure": "a calculated one from the Alexandria database"}, "values": {"plasma_frequency_eV": 4.4, "rms_fermi_velocity_1e5_m_per_s": 6.95, "resistivity_times_mean_free_path_1e-16_ohm_m2": 18.9, "lowest_plasma_frequency_eV": 3.79, "highest_plasma_frequency_eV": 4.88, "resistivity_times_mean_free_path_along_best_axis_1e-16_ohm_m2": 16.1, "resistivity_times_mean_free_path_along_worst_axis_1e-16_ohm_m2": 23.5}, "ground_state": {"method": "r²SCAN", "program": "dft", "energy_above_hull_meV_per_atom": 20, "magnetic_order": "none"}, "notes_on_the_results": {"notes": ["The plasma frequency is 4.88 eV at 19° from c, 4.44 along b and 3.79 at 19° from the normal to the bc plane, with a root mean square of 4.40. On their own k-mesh, these sums have 0.29 states per eV and atom at the Fermi level.", "The resistivity times λ is 16.1 × 10⁻¹⁶ Ω m² at 20° from c, 18.6 along b and 23.5 at 20° from the normal to the bc plane, with a harmonic mean of 18.9."]}, "run_times": {"this_property": ["r²SCAN single point with band energies, 16 runs (13 atoms, 192 k-points): from 20 s (bands at 98 k-points) to 75 s (bands at 607 k-points) on 16 vCPUs, summing to 11 min.", "BoltzTraP2, band interpolation and Boltzmann transport, 4 runs (13 atoms): from 6 s (5 bands, 98 irreducible k-points) to 17 s (6 bands, 1,821 irreducible k-points) on 4 vCPUs (AMD EPYC), summing to 41 s.", "BoltzTraP2, band interpolation and Boltzmann transport (13 atoms, 6 bands, 4,993 irreducible k-points): 65 s on 32 vCPUs (Intel Xeon).", "Together these used 3.4 vCPU-hours."]}}